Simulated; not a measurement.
{"formula": "Gd2CuO4", "space_group": "I4/mmm", "property": "relaxed structure and ground state", "method": {"name": "BLYP", "program": "dft", "in_general": "The crystal is relaxed with density functional theory in a plane-wave PAW code, using BLYP, a GGA functional, with spin. DFT starts from a learned potential's guess (PET-MAD or PET-OMat) where that lies near the starting structure, and from the starting structure too where the guess goes far. A few collinear magnetic orders are tried wherever a moment survives, and the relaxation keeps the starting symmetry unless such an order lowers it. All this is at 0 K, for perfectly ordered crystals, without zero-point energy, spin–orbit coupling, a Hubbard U or long-range dispersion forces.", "caveats": ["The ground state's runs didn't search the filling of the open d or f shell, so a state of lower energy, perhaps with a gap, may have been missed."]}, "values": {"volume_Å3_per_atom": 13.57, "density_g_per_cm3": 7.73, "formation_energy_eV_per_atom": -2.735, "band_gap_eV": 0.0, "magnetic_order": "antiferromagnetic", "net_spin_moment_μB_per_formula_unit": 0.0, "largest_atomic_spin_moment_μB": 6.79}, "structure": {"cell": {"a": 3.953, "c": 12.154}, "sites": [["Gd", "4e", 0, 0, 0.3485], ["Cu", "2a", 0, 0, 0], ["O", "4c", 0, 0.5, 0], ["O", "4d", 0, 0.5, 0.25]], "relaxed_in": "BLYP", "starting_structure": "a calculated one from the Materials Project", "before_relaxation": {"space_group": "I4/mmm", "cell": {"a": 3.881, "c": 11.863}, "sites": [["Gd", "4e", 0, 0, 0.3501], ["Cu", "2a", 0, 0, 0], ["O", "4c", 0, 0.5, 0], ["O", "4d", 0, 0.5, 0.25]]}}, "notes_on_the_results": {"notes": ["Relaxed Gd₂CuO₄: space group I4/mmm, 7 atoms in the primitive cell, 13.57 Å³ per atom, 7.73 g/cm³", "Neighbours: Gd has 8 O (4 at 2.31 and 4 at 2.70 Å) [GdO₈ cube]. Cu has 4 O at 1.98 Å [CuO₄ square]. O1 has 2 Cu at 1.98 Å (180° apart) and 4 Gd at 2.70 Å. O2 has 4 Gd at 2.31 Å. The shortest Gd–Cu distance is 3.35 Å, Gd–Gd 3.68 Å and Cu–Cu 3.95 Å.", "Formation energy: −2.735 eV per atom, from hcp Gd (space group P6_3/mmc, antiferromagnetic in BLYP, unlike the real metal), fcc Cu (space group Fm-3m) and O₂ molecules.", "Magnetism: antiferromagnetic, with no net moment. Spins are opposed in all of the Gd–Gd pairs at 3.68 Å and in none at 3.95 Å. The spins form alternating (001) layers, 2.4 to 3.7 Å apart. The pairs that O bridges at over 140° are Gd–O–Gd at 5.40 Å (180°), all opposed. The moments within atomic spheres, whose radii are about 0.4 of each atom's shortest bond and so grow with it, are Gd ±6.79 μB.", "This is the lowest state found from nine collinear starts. On the structure relaxed from parallel spins, rougher runs with fewer k-points give the states these energies in meV per Gd, by the share of Gd–Gd pairs that are opposed: this order (all at 3.68 Å and all at 5.40 Å), −6.5; 2/5 at 3.68 Å and all at 5.40 Å, −6.4; 4/5 at 3.68 Å and none at 5.40 Å, −5.6; 3/5 at 3.68 Å and half at 5.40 Å, −4.7; parallel, 0. With the full k-points, and relaxed only where that promised a gain, this state lies 6.7 meV per Gd below parallel spins. This order promised next to none, so its structure is the one to which the parallel start relaxed.", "Band gap (BLYP): none, so it is a metal. The density of states at the Fermi level, averaged over about 0.1 eV, is 0.11 per eV per atom."]}, "run_times": {"this_calculation": ["BLYP single point, 14 runs (spin-polarised): from 8 s (7 atoms, 100 k-points) to 56 s (7 atoms, 972 k-points) on 4 vCPUs, summing to 5.5 min.", "BLYP relaxation (7 atoms, 400 k-points, spin-polarised, 9 steps): 1.8 min on 4 vCPUs (Intel Xeon).", "BLYP single point with band energies (7 atoms, 972 k-points, bands at 210 k-points, spin-polarised): 17 s on 16 vCPUs (AMD EPYC).", "Together these used 34 vCPU-minutes."]}}